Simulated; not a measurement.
{"formula": "CrSb3(PO4)6", "space_group": "R3", "property": "orbital make-up of the electronic states", "method": {"name": "r²SCAN+U (U = 1 eV on Cr), with Löwdin's projections of the states", "program": "our DFT code", "known_error": "In our tests on eleven compounds of Cr to Ni, VASP's U, which acts on other orbitals than our DFT code's, gave the d states 1 to 9 points more of the valence edge, in one made the lowest empty state another band's, and moved the d states' centre up by up to 0.4 eV and the anion's p down by up to 0.6 in the five where those were compared, while another choice of orbitals often changes a share by 10 to 60% of itself."}, "notes": ["Our DFT code projects the states on free atoms' orbitals, made orthogonal by Löwdin's method, and our own script averages over energy, so counts and shares are approximate.", "A shell's centre is the mean energy of the middle 80% of its filled states, over all its element's atoms, and its marks are the means around their 10% and 90% points. Its count includes its share of the bonds, so a formally empty shell has one too.", "Energies are from the valence-band top, and states are counted down to −12 eV, or −17 for Sb 5s. A shell may have gaps between its marks, so its centre is a mean and needn't be a level. Weight in a distant band can pull a mark far out, and the centre too.", "The U lowers the filled states of the shell that it acts on and raises the empty ones, so these figures depend on its size.", "The shares of the highest filled and the lowest empty state are means over any states that are degenerate with them. Those within 0.3 eV can differ, since a flatter band nearby can outweigh that state.", "The rest of the states lies in shells that aren't named, such as most elements' outer s, or in no orbital, as between the atoms. Most metals' empty p shells aren't projected on, so their neighbours' counts and shares take in part of that weight.", "These states are calculated without spin–orbit coupling, which would split Sb 5p.", "The remaining notes are on the crystal's structure and ground state.", "In our tests on oxides, the gap in r²SCAN with a U missed measured ones by 0.5 eV on average, and was about as often too wide as too narrow.", "r²SCAN+U can choose the wrong magnetic order, or give one to a crystal that really has none."], "caution": "Some of these results are doubtful; see the notes after them.", "values": {"filled_shells": {"Cr 3d": {"electrons_per_atom": 4.0, "centre_eV": -1.97, "lower_mark_eV": -5.9, "upper_mark_eV": 0.0}, "Sb 5s": {"electrons_per_atom": 0.6, "centre_eV": -11.32, "lower_mark_eV": -12.5, "upper_mark_eV": -6.2}, "Sb 5p": {"electrons_per_atom": 1.1, "centre_eV": -7.92, "lower_mark_eV": -10.0, "upper_mark_eV": -4.0}, "P 3p": {"electrons_per_atom": 1.1, "centre_eV": -6.24, "lower_mark_eV": -9.0, "upper_mark_eV": -3.2}, "O 2p": {"electrons_per_atom": 5.0, "centre_eV": -3.88, "lower_mark_eV": -8.1, "upper_mark_eV": -1.5}}, "shares_within_0.3_eV_of_the_valence_band_top_percent": {"Cr 3d": 59, "O 2p": 35, "P 3p": 2, "the rest": 4}, "shares_within_0.3_eV_of_the_conduction_band_bottom_percent": {"Sb 5s": 43, "O 2p": 25, "P 3p": 4, "Sb 5p": 1, "the rest": 27}, "shares_of_the_highest_filled_state_percent": {"Cr 3d": 57, "O 2p": 38, "P 3p": 2, "the rest": 3}, "shares_of_the_lowest_empty_state_percent": {"Sb 5s": 43, "O 2p": 24, "P 3p": 4, "the rest": 30}, "other_spins_edge_below_the_valence_band_top_eV": 1.04, "other_spins_edge_above_the_conduction_band_bottom_eV": 0.0, "top_and_bottom_have_opposite_spins": false}, "structure": {"cell": {"a": 8.295, "c": 22.231}, "sites": [["Cr", "3a", 0, 0, -0.0003], ["Sb", "3a", 0, 0, 0.2088], ["Sb", "3a", 0, 0, 0.4943], ["Sb", "3a", 0, 0, 0.7029], ["P", "9b", 0.0016, 0.7127, 0.6028], ["P", "9b", 0.0033, 0.2853, 0.0994], ["O", "9b", -0.0011, 0.8029, 0.5422], ["O", "9b", 0.0322, 0.2019, 0.4416], ["O", "9b", 0.0819, 0.22, 0.7537], ["O", "9b", 0.0819, 0.2197, 0.0511], ["O", "9b", 0.1434, 0.4611, 0.8275], ["O", "9b", 0.1638, 0.6938, 0.9297], ["O", "9b", 0.1938, 0.7527, 0.6166], ["O", "9b", 0.1978, 0.7527, 0.3187]], "relaxed_in": "r²SCAN+U (U = 1 eV on Cr)", "starting_structure": "a calculated one from the Alexandria database"}, "ground_state": {"method": "r²SCAN+U", "program": "our DFT code", "energy_above_hull_meV_per_atom": 0, "magnetic_order": "ferromagnetic", "kind_of_order_is_decided_in_this_method": false}, "notes_on_the_results": {"notes": ["What a shell has below the lowest energy that is counted, as in the 2s bands of N, O and F, is left out, so its count can be short. That limit may run through a band here, so the marks and centres of Sb 5p may depend on it.", "The remaining notes are on the crystal's structure and ground state.", "The magnetic order is undecided, since the lowest states are too close to rank with confidence. The spins lie 8.3 Å or more apart and hardly couple, so they would be paramagnetic at all but the lowest temperatures."]}, "run_times": {"this_property": ["Our DFT code, r²SCAN+U single point with density of states (34 atoms, 4×4×4 k-mesh, 8×8×8 k-mesh for the density of states, spin-polarised): 3.3 min on 16 vCPUs (AMD EPYC)."]}}